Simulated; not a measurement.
{"formula": "Rb3Ac2BiSe6", "space_group": "C2/m", "property": "refractive index and optical absorption", "method": {"name": "r²SCAN+rVV10 by independent particles, moved to HSE06's gap, without excitons, local fields, phonons or spin–orbit coupling", "program": "dft", "known_error": "In our tests on 54 crystals with direct gaps over 1.2 eV, it missed the refractive index measured below the gap by 3% on average, while Abbe numbers were about a quarter too high, and absorption near the edge was often only half the measured."}, "notes": ["The onsets share the error of HSE06's gap. In our tests on 56 compounds of Tl, Pb or Bi, HSE06 without spin–orbit coupling missed the measured gap by 0.5 eV on average, and was usually too wide.", "Coordinates of k are in the reciprocal axes of the conventional cell.", "The remaining notes are on the crystal's structure and ground state.", "Without spin–orbit coupling, the gap in r²SCAN+rVV10 of a compound of Pb, Bi or Po can be far wider than the real one, as it is in PbTe and Bi₂Te₃.", "With spin–orbit coupling a gap in r²SCAN+rVV10 is usually too narrow, so it needn't be nearer the real one than the gap without."], "caution": "Some of these results are doubtful; see the notes after them.", "structure": {"cell": {"a": 7.762, "b": 13.444, "c": 8.341, "beta": 108.1}, "sites": [["Rb", "2a", 0, 0, 0], ["Rb", "4g", 0, 0.3328, 0], ["Bi", "2d", 0, 0.5, 0.5], ["Ac", "4h", 0, 0.1666, 0.5], ["Se", "4i", 0.2482, 0, 0.7093], ["Se", "8j", 0.2307, 0.3391, 0.7093]], "relaxed_in": "r²SCAN+rVV10", "starting_structure": "a calculated one from the Alexandria database"}, "values": {"refractive_index_at_long_wavelengths": 2.38, "electronic_permittivity": 5.64, "refractive_index_at_589_nm": 2.56, "refractive_index_at_589_nm_by_polarisation": {"perpendicular to the ab plane": 2.44, "along b": 2.62, "along a": 2.62}, "birefringence_at_long_wavelengths": 0.134, "birefringence_at_589_nm": 0.185, "abbe_number": 9.4, "onset_of_direct_absorption_at_1_per_μm_eV": 3.63, "onset_above_band_gap_eV": 0.13, "onset_of_direct_absorption_at_10_per_μm_eV": 3.67, "direct_absorption_at_589_nm_per_μm": 0, "efficiency_of_an_ideal_solar_cell_0.5_μm_thick_by_direct_absorption_percent": 0.7}, "ground_state": {"method": "r²SCAN+rVV10", "program": "dft", "energy_above_hull_meV_per_atom": 7, "magnetic_order": "none"}, "notes_on_the_results": {"notes": ["Every transition is moved up by 0.41 eV, which makes the least direct gap 3.63 eV, as in HSE06. The band gap in HSE06 is 3.50 eV, and without phonons nothing is absorbed between the two.", "The transition across r²SCAN+rVV10's least direct gap, at a point near k = (0, 0.67, 0), is allowed: its Kane energy 2|p|²/m is 1.52 eV, as a mean over polarisations.", "The polarisations' onsets lie close together: their spread, from where one reaches 1 per μm to where all do, is 0.06 eV.", "Up to 11 eV, the mean ε₂, smoothed by 0.1 eV, has peaks of 14 at 4.1 eV and 6.4 at 7.2 eV.", "Spin–orbit coupling, which is left out, narrows the least direct gap by 0.87 eV, and may move the onsets by as much. A solar cell's efficiency could be far from this one."]}, "run_times": {"this_property": ["HSE06 single point with band energies (12 atoms, 18 k-points, bands at 7 k-points): 41 s on 32 vCPUs (Intel Xeon).", "r²SCAN+rVV10 single point with independent-particle optics, 2 runs (12 atoms, 45 k-points): 96 s (1 k-point for the optics, 53 empty bands) and 25 min (95 empty bands, k·p interpolation between the k-points) on 4 vCPUs (Intel Xeon).", "Together these used 2.2 vCPU-hours."]}}